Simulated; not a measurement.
{"material": "amorphous Ge₀.₅Si₀.₅O₁.₂₂N₀.₅₂ on 4H-SiC", "family": "amorphous insulators on GaN and silicon carbide", "design": {"channel": "4H-SiC", "host": "Si", "guest": "Ge", "share": 0.5, "nitrogen": 0.3}, "what": "one periodic stack of amorphous Ge₀.₅Si₀.₅O₁.₂₂N₀.₅₂ and 4H-SiC(0001), with two interfaces", "formula": "C120Ge20H24N24O56Si140", "method": "Quenched from the melt with the learned potential PET-MAD, and partly relaxed in r²SCAN with the channel's inner planes held. The barriers use this stack's line-up, HSE06 edges for the channel, and dielectric-dependent PBE0 edges for the vibrating glass. The channel is two mirrored halves, whose backs are capped with hydrogen and face each other across a gap.", "check_against_measurements": {"summary": "Barriers for holes were compared with 18 photoemission values from three groups, mostly of simple oxides on GaN. A change of insulator within one group's values was 0.63 eV off, against 1.03 eV for predicting no change, but among the metal oxides alone it was hardly better than predicting no change. Barriers for electrons failed the same check (1.6 eV off, no better than no change), and oxynitrides, the interface's own dipole and the other properties are unchecked.", "properties": {"barrier for holes": {"bar": "missed, with an error in a change of 0.63 eV, where 0.5 was allowed and predicting no change gives 1.03", "least_change_taken_as_resolved": "0.65 eV"}}, "failed": {"barrier for electrons": "an error in a change of 1.63 eV, against a bar of 0.50 and 1.60 for predicting no change"}}, "known_limit": "Against 12 measured cases on GaN and SiC, ten of this method's conduction edges were within about 0.8 eV, as often high as low. MgO's was about 3 eV too low, and that of an oxide of Al and Ti 1.5 eV too high. So a change in the barrier for electrons between insulators was no better than predicting none.", "caveats": ["By our own rule, a cell is partly crystallised if its cations' strongest Bragg peak is over half a perfect crystal's. Glassy ones have 0.15 to 0.4 of it, and some lie between.", "The hybrid's gaps of these glasses can miss those of real films by about 2 eV either way. Silica's is 9.9 eV against a measured 8.9 (Afanas'ev and Stesmans, 2000), and MgO's barriers on GaN are 2.3 eV for holes and 0.1 for electrons, against a measured 1.2 and 2.8 (Supardan and colleagues, 2019)."], "against_photoemission": "This very pair wasn't compared. In the check's SiO₂ on 4H-SiC, the insulator's conduction edge over the channel's valence edge is 0.13 eV above one group's measured value, and the barrier for holes is 0.88 eV above one group's measured value. Nitrogen moves the valence edge, and this design may miss by another amount.", "quench_ps": 14.4, "partly_crystallised": false, "strongest_bragg_peak_of_the_cations": 0.244, "barriers_ev": {"electrons": 0.447, "holes": 1.855}, "r2scan_gap_at_one_k_point_ev": 0.688, "largest_force_left_ev_angstrom": 0.092, "structure_from_learned_potential": {"lattice_angstrom": [[9.228, 5.328, 0.0], [-9.228, 5.328, 0.0], [0.0, 0.0, 45.296]], "sites_fractional": [["Si", 0.9988, 0.5008, 0.6033], ["Si", 0.1697, 0.8384, 0.6033], ["Si", 0.9962, 0.9965, 0.6054], ["Si", 0.1634, 0.328, 0.6033], ["Si", 0.3277, 0.6599, 0.6087], ["Si", 0.3323, 0.1656, 0.6033], ["Si", 0.5024, 0.5003, 0.604], ["Si", 0.6705, 0.84, 0.6068], ["Si", 0.4957, 0.9988, 0.6056], ["Si", 0.6639, 0.3314, 0.6062], ["Si", 0.8378, 0.6672, 0.6057], ["Si", 0.8367, 0.172, 0.6046], ["C", 0.1683, 0.6682, 0.5919], ["C", 0.3349, 0.0014, 0.5891], ["C", 0.1634, 0.1618, 0.5906], ["C", 0.3329, 0.499, 0.5915], ["C", 0.497, 0.8297, 0.594], ["C", 0.5006, 0.3332, 0.5909], ["C", 0.6708, 0.6706, 0.5929], ["C", 0.8338, 0.0029, 0.5911], ["C", 0.6655, 0.1656, 0.5924], ["C", 0.8301, 0.4981, 0.5913], ["C", 0.9999, 0.8328, 0.591], ["C", 0.001, 0.3356, 0.59], ["Si", 0.1679, 0.6671, 0.5497], ["Si", 0.3337, 0.0002, 0.5486], ["Si", 0.1657, 0.1653, 0.5491], ["Si", 0.3332, 0.5005, 0.5496], ["Si", 0.499, 0.8321, 0.5506], ["Si", 0.5003, 0.3332, 0.5493], ["Si", 0.6678, 0.6679, 0.5501], ["Si", 0.8333, 0.0004, 0.5495], ["Si", 0.6661, 0.1664, 0.5499], ["Si", 0.8322, 0.4995, 0.5494], ["Si", 0.9998, 0.8333, 0.5493], ["Si", 0.0001, 0.3336, 0.5488], ["C", 0.1667, 0.5, 0.5356], ["C", 0.3333, 0.8333, 0.5356], ["C", 0.1667, 1.0, 0.5356], ["C", 0.3333, 0.3333, 0.5356], ["C", 0.5, 0.6667, 0.5356], ["C", 0.5, 0.1667, 0.5356], ["C", 0.6667, 0.5, 0.5356], ["C", 0.8333, 0.8333, 0.5356], ["C", 0.6667, 1.0, 0.5356], ["C", 0.8333, 0.3333, 0.5356], ["C", 0.0, 0.6667, 0.5356], ["C", 0.0, 0.1667, 0.5356], ["Si", 0.1667, 0.5, 0.4938], ["Si", 0.3333, 0.8333, 0.4938], ["Si", 0.1667, 1.0, 0.4938], ["Si", 0.3333, 0.3333, 0.4938], ["Si", 0.5, 0.6667, 0.4938], ["Si", 0.5, 0.1667, 0.4938], ["Si", 0.6667, 0.5, 0.4938], ["Si", 0.8333, 0.8333, 0.4938], ["Si", 0.6667, 1.0, 0.4938], ["Si", 0.8333, 0.3333, 0.4938], ["Si", 0.0, 0.6667, 0.4938], ["Si", 0.0, 0.1667, 0.4938], ["C", 0.1667, 0.6667, 0.4799], ["C", 0.3333, 0.0, 0.4799], ["C", 0.1667, 0.1667, 0.4799], ["C", 0.3333, 0.5, 0.4799], ["C", 0.5, 0.8333, 0.4799], ["C", 0.5, 0.3333, 0.4799], ["C", 0.6667, 0.6667, 0.4799], ["C", 0.8333, 0.0, 0.4799], ["C", 0.6667, 0.1667, 0.4799], ["C", 0.8333, 0.5, 0.4799], ["C", 0.0, 0.8333, 0.4799], ["C", 0.0, 0.3333, 0.4799], ["Si", 0.1667, 0.6667, 0.4382], ["Si", 0.3333, 0.0, 0.4382], ["Si", 0.1667, 0.1667, 0.4382], ["Si", 0.3333, 0.5, 0.4382], ["Si", 0.5, 0.8333, 0.4382], ["Si", 0.5, 0.3333, 0.4382], ["Si", 0.6667, 0.6667, 0.4382], ["Si", 0.8333, 0.0, 0.4382], ["Si", 0.6667, 0.1667, 0.4382], ["Si", 0.8333, 0.5, 0.4382], ["Si", 0.0, 0.8333, 0.4382], ["Si", 0.0, 0.3333, 0.4382], ["C", 1.0, 0.5, 0.4245], ["C", 0.1667, 0.8333, 0.4245], ["C", 0.0, 0.0, 0.4245], ["C", 0.1667, 0.3333, 0.4245], ["C", 0.3333, 0.6667, 0.4245], ["C", 0.3333, 0.1667, 0.4245], ["C", 0.5, 0.5, 0.4245], ["C", 0.6667, 0.8333, 0.4245], ["C", 0.5, 1.0, 0.4245], ["C", 0.6667, 0.3333, 0.4245], ["C", 0.8333, 0.6667, 0.4245], ["C", 0.8333, 0.1667, 0.4245], ["Si", 1.0, 0.5, 0.3827], ["Si", 0.1667, 0.8333, 0.3827], ["Si", 0.0, 0.0, 0.3827], ["Si", 0.1667, 0.3333, 0.3827], ["Si", 0.3333, 0.6667, 0.3827], ["Si", 0.3333, 0.1667, 0.3827], ["Si", 0.5, 0.5, 0.3827], ["Si", 0.6667, 0.8333, 0.3827], ["Si", 0.5, 1.0, 0.3827], ["Si", 0.6667, 0.3333, 0.3827], ["Si", 0.8333, 0.6667, 0.3827], ["Si", 0.8333, 0.1667, 0.3827], ["C", 0.1667, 0.6667, 0.3687], ["C", 0.3333, 0.0, 0.3687], ["C", 0.1667, 0.1667, 0.3687], ["C", 0.3333, 0.5, 0.3687], ["C", 0.5, 0.8333, 0.3687], ["C", 0.5, 0.3333, 0.3687], ["C", 0.6667, 0.6667, 0.3687], ["C", 0.8333, 0.0, 0.3687], ["C", 0.6667, 0.1667, 0.3687], ["C", 0.8333, 0.5, 0.3687], ["C", 0.0, 0.8333, 0.3687], ["C", 0.0, 0.3333, 0.3687], ["H", 0.1667, 0.6667, 0.3451], ["H", 0.3333, 0.0, 0.3451], ["H", 0.1667, 0.1667, 0.3451], ["H", 0.3333, 0.5, 0.3451], ["H", 0.5, 0.8333, 0.3451], ["H", 0.5, 0.3333, 0.3451], ["H", 0.6667, 0.6667, 0.3451], ["H", 0.8333, 0.0, 0.3451], ["H", 0.6667, 0.1667, 0.3451], ["H", 0.8333, 0.5, 0.3451], ["H", 0.0, 0.8333, 0.3451], ["H", 0.0, 0.3333, 0.3451], ["Si", 0.9974, 0.5039, 0.0015], ["Si", 0.1748, 0.8483, 0.9974], ["Si", 0.998, 0.0044, 0.0004], ["Si", 0.1749, 0.3462, 0.9973], ["Si", 0.3409, 0.676, 0.9993], ["Si", 0.3348, 0.1718, 0.0002], ["Si", 0.5037, 0.5049, 0.001], ["Si", 0.6666, 0.8377, 0.0014], ["Si", 0.5061, 0.004, 0.9996], ["Si", 0.6657, 0.3363, 0.0015], ["Si", 0.835, 0.6742, 0.0003], ["Si", 0.835, 0.1734, 0.0002], ["C", 0.1688, 0.6747, 0.0114], ["C", 0.3387, 0.0067, 0.0133], ["C", 0.1668, 0.1736, 0.0125], ["C", 0.3369, 0.507, 0.014], ["C", 0.502, 0.8383, 0.015], ["C", 0.5002, 0.3363, 0.0147], ["C", 0.6686, 0.671, 0.0147], ["C", 0.8338, 0.0063, 0.0145], ["C", 0.6688, 0.171, 0.0147], ["C", 0.832, 0.5061, 0.0147], ["C", 0.0051, 0.8397, 0.0134], ["C", 0.0054, 0.339, 0.0134], ["Si", 0.1672, 0.6688, 0.0547], ["Si", 0.3341, 0.001, 0.0552], ["Si", 0.1664, 0.1684, 0.0549], ["Si", 0.3336, 0.5011, 0.0554], ["Si", 0.5002, 0.8338, 0.0559], ["Si", 0.4999, 0.3334, 0.0559], ["Si", 0.6667, 0.667, 0.0559], ["Si", 0.8334, 0.0015, 0.0558], ["Si", 0.6667, 0.1668, 0.0559], ["Si", 0.8329, 0.5013, 0.056], ["Si", 0.0015, 0.8343, 0.0553], ["Si", 0.0017, 0.3339, 0.0553], ["C", 0.1667, 0.5, 0.0694], ["C", 0.3333, 0.8333, 0.0694], ["C", 0.1667, 1.0, 0.0694], ["C", 0.3333, 0.3333, 0.0694], ["C", 0.5, 0.6667, 0.0694], ["C", 0.5, 0.1667, 0.0694], ["C", 0.6667, 0.5, 0.0694], ["C", 0.8333, 0.8333, 0.0694], ["C", 0.6667, 1.0, 0.0694], ["C", 0.8333, 0.3333, 0.0694], ["C", 0.0, 0.6667, 0.0694], ["C", 0.0, 0.1667, 0.0694], ["Si", 0.1667, 0.5, 0.1112], ["Si", 0.3333, 0.8333, 0.1112], ["Si", 0.1667, 1.0, 0.1112], ["Si", 0.3333, 0.3333, 0.1112], ["Si", 0.5, 0.6667, 0.1112], ["Si", 0.5, 0.1667, 0.1112], ["Si", 0.6667, 0.5, 0.1112], ["Si", 0.8333, 0.8333, 0.1112], ["Si", 0.6667, 1.0, 0.1112], ["Si", 0.8333, 0.3333, 0.1112], ["Si", 0.0, 0.6667, 0.1112], ["Si", 0.0, 0.1667, 0.1112], ["C", 0.1667, 0.6667, 0.1251], ["C", 0.3333, 0.0, 0.1251], ["C", 0.1667, 0.1667, 0.1251], ["C", 0.3333, 0.5, 0.1251], ["C", 0.5, 0.8333, 0.1251], ["C", 0.5, 0.3333, 0.1251], ["C", 0.6667, 0.6667, 0.1251], ["C", 0.8333, 0.0, 0.1251], ["C", 0.6667, 0.1667, 0.1251], ["C", 0.8333, 0.5, 0.1251], ["C", 0.0, 0.8333, 0.1251], ["C", 0.0, 0.3333, 0.1251], ["Si", 0.1667, 0.6667, 0.1668], ["Si", 0.3333, 0.0, 0.1668], ["Si", 0.1667, 0.1667, 0.1668], ["Si", 0.3333, 0.5, 0.1668], ["Si", 0.5, 0.8333, 0.1668], ["Si", 0.5, 0.3333, 0.1668], ["Si", 0.6667, 0.6667, 0.1668], ["Si", 0.8333, 0.0, 0.1668], ["Si", 0.6667, 0.1667, 0.1668], ["Si", 0.8333, 0.5, 0.1668], ["Si", 0.0, 0.8333, 0.1668], ["Si", 0.0, 0.3333, 0.1668], ["C", 1.0, 0.5, 0.1805], ["C", 0.1667, 0.8333, 0.1805], ["C", 0.0, 0.0, 0.1805], ["C", 0.1667, 0.3333, 0.1805], ["C", 0.3333, 0.6667, 0.1805], ["C", 0.3333, 0.1667, 0.1805], ["C", 0.5, 0.5, 0.1805], ["C", 0.6667, 0.8333, 0.1805], ["C", 0.5, 1.0, 0.1805], ["C", 0.6667, 0.3333, 0.1805], ["C", 0.8333, 0.6667, 0.1805], ["C", 0.8333, 0.1667, 0.1805], ["Si", 1.0, 0.5, 0.2223], ["Si", 0.1667, 0.8333, 0.2223], ["Si", 0.0, 0.0, 0.2223], ["Si", 0.1667, 0.3333, 0.2223], ["Si", 0.3333, 0.6667, 0.2223], ["Si", 0.3333, 0.1667, 0.2223], ["Si", 0.5, 0.5, 0.2223], ["Si", 0.6667, 0.8333, 0.2223], ["Si", 0.5, 1.0, 0.2223], ["Si", 0.6667, 0.3333, 0.2223], ["Si", 0.8333, 0.6667, 0.2223], ["Si", 0.8333, 0.1667, 0.2223], ["C", 0.1667, 0.6667, 0.2363], ["C", 0.3333, 0.0, 0.2363], ["C", 0.1667, 0.1667, 0.2363], ["C", 0.3333, 0.5, 0.2363], ["C", 0.5, 0.8333, 0.2363], ["C", 0.5, 0.3333, 0.2363], ["C", 0.6667, 0.6667, 0.2363], ["C", 0.8333, 0.0, 0.2363], ["C", 0.6667, 0.1667, 0.2363], ["C", 0.8333, 0.5, 0.2363], ["C", 0.0, 0.8333, 0.2363], ["C", 0.0, 0.3333, 0.2363], ["H", 0.1667, 0.6667, 0.2599], ["H", 0.3333, 0.0, 0.2599], ["H", 0.1667, 0.1667, 0.2599], ["H", 0.3333, 0.5, 0.2599], ["H", 0.5, 0.8333, 0.2599], ["H", 0.5, 0.3333, 0.2599], ["H", 0.6667, 0.6667, 0.2599], ["H", 0.8333, 0.0, 0.2599], ["H", 0.6667, 0.1667, 0.2599], ["H", 0.8333, 0.5, 0.2599], ["H", 0.0, 0.8333, 0.2599], ["H", 0.0, 0.3333, 0.2599], ["O", 0.7546, 0.0571, 0.737], ["O", 0.6583, 0.3311, 0.6425], ["O", 0.0687, 0.7471, 0.8329], ["Si", 0.6631, 0.3348, 0.6784], ["Ge", 0.5972, 0.5532, 0.8363], ["Si", 0.3605, 0.346, 0.9486], ["N", 0.1799, 0.5499, 0.8178], ["N", 0.7929, 0.7833, 0.7588], ["Si", 0.0045, 0.389, 0.8229], ["O", 0.9938, 0.5021, 0.6394], ["N", 0.5418, 0.8495, 0.906], ["O", 0.9931, 0.1239, 0.8858], ["Ge", 0.1357, 0.6828, 0.7974], ["Ge", 0.1691, 0.9437, 0.8222], ["N", 0.5298, 0.6094, 0.8034], ["N", 0.3601, 0.6893, 0.9618], ["O", 0.5482, 0.7939, 0.7421], ["Si", 0.8615, 0.2126, 0.77], ["O", 0.4006, 0.345, 0.9138], ["N", 0.3295, 0.1821, 0.9622], ["O", 0.7929, 0.0738, 0.7943], ["O", 0.3629, 0.5559, 0.9131], ["O", 0.7669, 0.8382, 0.6973], ["N", 0.6728, 0.8376, 0.9638], ["Ge", 0.6303, 0.6031, 0.767], ["O", 0.0996, 0.6927, 0.6849], ["O", 0.9873, 0.8731, 0.865], ["Ge", 0.9406, 0.5971, 0.6641], ["Ge", 0.6303, 0.1328, 0.7286], ["Ge", 0.2837, 0.0398, 0.7249], ["O", 0.0669, 0.4188, 0.6886], ["O", 0.9817, 0.9817, 0.6416], ["O", 0.3356, 0.2261, 0.7307], ["Si", 0.8228, 0.8381, 0.9511], ["N", 0.2146, 0.3773, 0.9583], ["O", 0.9633, 0.479, 0.9665], ["Ge", 0.3342, 0.4625, 0.6556], ["Si", 0.3259, 0.0061, 0.6537], ["Ge", 0.9869, 0.9669, 0.8965], ["N", 0.4916, 0.5281, 0.7373], ["O", 0.6776, 0.3319, 0.9654], ["O", 0.8553, 0.6697, 0.6424], ["Si", 0.9837, 0.4833, 0.9006], ["Si", 0.2659, 0.0357, 0.9388], ["Ge", 0.1786, 0.7501, 0.9058], ["N", 0.0995, 0.9273, 0.7328], ["N", 0.0502, 0.9795, 0.799], ["N", 0.7717, 0.284, 0.7488], ["O", 0.7201, 0.1167, 0.8813], ["O", 0.2793, 0.3043, 0.8016], ["N", 0.9842, 0.651, 0.7731], ["O", 0.6788, 0.4724, 0.7758], ["O", 0.8335, 0.846, 0.9156], ["Si", 0.429, 0.3784, 0.7141], ["Si", 0.2566, 0.5431, 0.9399], ["O", 0.6347, 0.9133, 0.8434], ["O", 0.522, 0.9551, 0.7929], ["Si", 0.0743, 0.2688, 0.8665], ["N", 0.2947, 0.1077, 0.8447], ["N", 0.0346, 0.2465, 0.8296], ["O", 0.6864, 0.8646, 0.6429], ["O", 0.3319, 0.1502, 0.6393], ["Si", 0.6541, 0.0213, 0.816], ["Si", 0.939, 0.7023, 0.859], ["N", 0.1641, 0.3173, 0.641], ["Ge", 0.8354, 0.4565, 0.7702], ["Si", 0.5834, 0.9491, 0.8766], ["Si", 0.4135, 0.0047, 0.7797], ["Ge", 0.1989, 0.6031, 0.6803], ["O", 0.6604, 0.1687, 0.828], ["O", 0.5231, 0.5609, 0.8699], ["O", 0.4416, 0.962, 0.8641], ["O", 0.3209, 0.6551, 0.7097], ["O", 0.9676, 0.9818, 0.9649], ["Si", 0.388, 0.4562, 0.8907], ["Si", 0.8222, 0.3374, 0.9521], ["O", 0.1976, 0.8898, 0.961], ["O", 0.3214, 0.0168, 0.6882], ["O", 0.7821, 0.623, 0.8426], ["O", 0.549, 0.3703, 0.694], ["O", 0.6411, 0.1821, 0.6913], ["Ge", 0.7337, 0.8797, 0.7331], ["N", 0.4412, 0.0286, 0.7423], ["N", 0.2515, 0.8774, 0.7942], ["O", 0.4965, 0.4925, 0.6402], ["O", 0.0201, 0.2156, 0.7661], ["O", 0.5143, 0.9918, 0.9639], ["O", 0.8349, 0.3665, 0.9174], ["O", 0.4219, 0.1553, 0.7913], ["O", 0.8312, 0.1964, 0.964], ["Ge", 0.9922, 0.8375, 0.763], ["O", 0.4992, 0.4815, 0.9652], ["O", 0.4686, 0.0003, 0.6414], ["N", 0.9815, 0.6328, 0.8879], ["O", 0.8176, 0.4714, 0.6885], ["O", 0.8312, 0.6979, 0.9644], ["Ge", 0.8398, 0.9533, 0.6665], ["O", 0.5936, 0.2676, 0.8743], ["Si", 0.7196, 0.2391, 0.8604], ["Ge", 0.009, 0.2715, 0.6645], ["Ge", 0.0716, 0.1604, 0.7984], ["O", 0.391, 0.0731, 0.9139], ["O", 0.8533, 0.1914, 0.6405], ["Ge", 0.5253, 0.8471, 0.9437], ["O", 0.5261, 0.3695, 0.8297], ["O", 0.9346, 0.1167, 0.6868], ["O", 0.1862, 0.8617, 0.6393], ["O", 0.3282, 0.4124, 0.6923], ["O", 0.2489, 0.3557, 0.8702], ["O", 0.3025, 0.5845, 0.765], ["N", 0.1321, 0.5704, 0.922], ["Ge", 0.3276, 0.5232, 0.7993], ["Ge", 0.4201, 0.1067, 0.8756], ["N", 0.3156, 0.6258, 0.6478], ["Si", 0.3841, 0.2382, 0.8164], ["Si", 0.4106, 0.6356, 0.7358], ["N", 0.8974, 0.3766, 0.8528], ["N", 0.0102, 0.3851, 0.8746], ["O", 0.1369, 0.0206, 0.9179], ["N", 0.9132, 0.3692, 0.7922]]}, "structure_after_r2scan": {"lattice_angstrom": [[9.228, 5.328, 0.0], [-9.228, 5.328, 0.0], [0.0, 0.0, 45.296]], "sites_fractional": [["Si", 0.9969, 0.4985, 0.6033], ["Si", 0.1678, 0.8354, 0.6032], ["Si", 0.9953, 0.9939, 0.6049], ["Si", 0.1618, 0.3253, 0.6032], ["Si", 0.3262, 0.6571, 0.6087], ["Si", 0.3307, 0.163, 0.6035], ["Si", 0.5007, 0.498, 0.6041], ["Si", 0.6693, 0.8378, 0.6067], ["Si", 0.4944, 0.9967, 0.6055], ["Si", 0.6622, 0.3288, 0.6061], ["Si", 0.836, 0.6647, 0.6056], ["Si", 0.8351, 0.1699, 0.6044], ["C", 0.1667, 0.6657, 0.5919], ["C", 0.3334, 0.9992, 0.5891], ["C", 0.1627, 0.16, 0.5905], ["C", 0.3318, 0.4969, 0.5914], ["C", 0.4961, 0.828, 0.594], ["C", 0.4991, 0.3312, 0.5911], ["C", 0.669, 0.6683, 0.5929], ["C", 0.8328, 0.0011, 0.591], ["C", 0.6641, 0.1635, 0.5923], ["C", 0.8285, 0.4959, 0.5912], ["C", 0.9986, 0.8303, 0.5907], ["C", 0.9998, 0.3339, 0.59], ["Si", 0.1677, 0.6667, 0.5497], ["Si", 0.3335, 1.0, 0.5486], ["Si", 0.1656, 0.1648, 0.5491], ["Si", 0.333, 0.5, 0.5497], ["Si", 0.4988, 0.8318, 0.5506], ["Si", 0.5, 0.3327, 0.5494], ["Si", 0.6676, 0.6674, 0.5501], ["Si", 0.8332, 0.0002, 0.5495], ["Si", 0.6659, 0.166, 0.5499], ["Si", 0.8318, 0.4991, 0.5495], ["Si", 0.9996, 0.8329, 0.5493], ["Si", 0.9999, 0.3334, 0.5489], ["C", 0.1667, 0.5, 0.5356], ["C", 0.3333, 0.8333, 0.5356], ["C", 0.1667, 1.0, 0.5356], ["C", 0.3333, 0.3333, 0.5356], ["C", 0.5, 0.6667, 0.5356], ["C", 0.5, 0.1667, 0.5356], ["C", 0.6667, 0.5, 0.5356], ["C", 0.8333, 0.8333, 0.5356], ["C", 0.6667, 1.0, 0.5356], ["C", 0.8333, 0.3333, 0.5356], ["C", 0.0, 0.6667, 0.5356], ["C", 0.0, 0.1667, 0.5356], ["Si", 0.1667, 0.5, 0.4938], ["Si", 0.3333, 0.8333, 0.4938], ["Si", 0.1667, 1.0, 0.4938], ["Si", 0.3333, 0.3333, 0.4938], ["Si", 0.5, 0.6667, 0.4938], ["Si", 0.5, 0.1667, 0.4938], ["Si", 0.6667, 0.5, 0.4938], ["Si", 0.8333, 0.8333, 0.4938], ["Si", 0.6667, 1.0, 0.4938], ["Si", 0.8333, 0.3333, 0.4938], ["Si", 0.0, 0.6667, 0.4938], ["Si", 0.0, 0.1667, 0.4938], ["C", 0.1667, 0.6667, 0.4799], ["C", 0.3333, 0.0, 0.4799], ["C", 0.1667, 0.1667, 0.4799], ["C", 0.3333, 0.5, 0.4799], ["C", 0.5, 0.8333, 0.4799], ["C", 0.5, 0.3333, 0.4799], ["C", 0.6667, 0.6667, 0.4799], ["C", 0.8333, 0.0, 0.4799], ["C", 0.6667, 0.1667, 0.4799], ["C", 0.8333, 0.5, 0.4799], ["C", 0.0, 0.8333, 0.4799], ["C", 0.0, 0.3333, 0.4799], ["Si", 0.1667, 0.6667, 0.4382], ["Si", 0.3333, 0.0, 0.4382], ["Si", 0.1667, 0.1667, 0.4382], ["Si", 0.3333, 0.5, 0.4382], ["Si", 0.5, 0.8333, 0.4382], ["Si", 0.5, 0.3333, 0.4382], ["Si", 0.6667, 0.6667, 0.4382], ["Si", 0.8333, 0.0, 0.4382], ["Si", 0.6667, 0.1667, 0.4382], ["Si", 0.8333, 0.5, 0.4382], ["Si", 0.0, 0.8333, 0.4382], ["Si", 0.0, 0.3333, 0.4382], ["C", 1.0, 0.5, 0.4245], ["C", 0.1667, 0.8333, 0.4245], ["C", 0.0, 0.0, 0.4245], ["C", 0.1667, 0.3333, 0.4245], ["C", 0.3333, 0.6667, 0.4245], ["C", 0.3333, 0.1667, 0.4245], ["C", 0.5, 0.5, 0.4245], ["C", 0.6667, 0.8333, 0.4245], ["C", 0.5, 1.0, 0.4245], ["C", 0.6667, 0.3333, 0.4245], ["C", 0.8333, 0.6667, 0.4245], ["C", 0.8333, 0.1667, 0.4245], ["Si", 1.0, 0.5, 0.3827], ["Si", 0.1667, 0.8333, 0.3827], ["Si", 0.0, 0.0, 0.3827], ["Si", 0.1667, 0.3333, 0.3827], ["Si", 0.3333, 0.6667, 0.3827], ["Si", 0.3333, 0.1667, 0.3827], ["Si", 0.5, 0.5, 0.3827], ["Si", 0.6667, 0.8333, 0.3827], ["Si", 0.5, 1.0, 0.3827], ["Si", 0.6667, 0.3333, 0.3827], ["Si", 0.8333, 0.6667, 0.3827], ["Si", 0.8333, 0.1667, 0.3827], ["C", 0.1667, 0.6667, 0.3687], ["C", 0.3333, 0.0, 0.3687], ["C", 0.1667, 0.1667, 0.3687], ["C", 0.3333, 0.5, 0.3687], ["C", 0.5, 0.8333, 0.3687], ["C", 0.5, 0.3333, 0.3687], ["C", 0.6667, 0.6667, 0.3687], ["C", 0.8333, 0.0, 0.3687], ["C", 0.6667, 0.1667, 0.3687], ["C", 0.8333, 0.5, 0.3687], ["C", 0.0, 0.8333, 0.3687], ["C", 0.0, 0.3333, 0.3687], ["H", 0.1667, 0.6667, 0.3451], ["H", 0.3333, 0.0, 0.3451], ["H", 0.1667, 0.1667, 0.3451], ["H", 0.3333, 0.5, 0.3451], ["H", 0.5, 0.8333, 0.3451], ["H", 0.5, 0.3333, 0.3451], ["H", 0.6667, 0.6667, 0.3451], ["H", 0.8333, 0.0, 0.3451], ["H", 0.6667, 0.1667, 0.3451], ["H", 0.8333, 0.5, 0.3451], ["H", 0.0, 0.8333, 0.3451], ["H", 0.0, 0.3333, 0.3451], ["Si", 0.9962, 0.4996, 0.0011], ["Si", 0.1729, 0.8428, 0.9977], ["Si", 0.9965, 0.9998, 0.0003], ["Si", 0.1732, 0.3406, 0.9975], ["Si", 0.3386, 0.6704, 0.999], ["Si", 0.3332, 0.1658, 0.0002], ["Si", 0.5022, 0.4996, 0.0008], ["Si", 0.6658, 0.8335, 0.0014], ["Si", 0.5047, 0.999, 0.9993], ["Si", 0.6653, 0.3324, 0.0012], ["Si", 0.8338, 0.6699, 0.0005], ["Si", 0.834, 0.1692, 0.0004], ["C", 0.1674, 0.6702, 0.0113], ["C", 0.3378, 0.0021, 0.0132], ["C", 0.1657, 0.1687, 0.0124], ["C", 0.3359, 0.5028, 0.0138], ["C", 0.5005, 0.8338, 0.0146], ["C", 0.4995, 0.3321, 0.0144], ["C", 0.6669, 0.6666, 0.0145], ["C", 0.8331, 0.0027, 0.0144], ["C", 0.6671, 0.1668, 0.0145], ["C", 0.8316, 0.5025, 0.0144], ["C", 0.0041, 0.836, 0.0134], ["C", 0.0044, 0.3356, 0.0134], ["Si", 0.1667, 0.6677, 0.0546], ["Si", 0.3342, 0.0003, 0.0552], ["Si", 0.1659, 0.1674, 0.0549], ["Si", 0.3335, 0.5005, 0.0553], ["Si", 0.5, 0.8331, 0.0557], ["Si", 0.4999, 0.3327, 0.0558], ["Si", 0.6662, 0.6661, 0.0558], ["Si", 0.8332, 0.0009, 0.0557], ["Si", 0.6662, 0.166, 0.0557], ["Si", 0.8327, 0.5008, 0.0558], ["Si", 0.0013, 0.8337, 0.0552], ["Si", 0.0016, 0.3334, 0.0553], ["C", 0.1667, 0.5, 0.0694], ["C", 0.3333, 0.8333, 0.0694], ["C", 0.1667, 1.0, 0.0694], ["C", 0.3333, 0.3333, 0.0694], ["C", 0.5, 0.6667, 0.0694], ["C", 0.5, 0.1667, 0.0694], ["C", 0.6667, 0.5, 0.0694], ["C", 0.8333, 0.8333, 0.0694], ["C", 0.6667, 1.0, 0.0694], ["C", 0.8333, 0.3333, 0.0694], ["C", 0.0, 0.6667, 0.0694], ["C", 0.0, 0.1667, 0.0694], ["Si", 0.1667, 0.5, 0.1112], ["Si", 0.3333, 0.8333, 0.1112], ["Si", 0.1667, 1.0, 0.1112], ["Si", 0.3333, 0.3333, 0.1112], ["Si", 0.5, 0.6667, 0.1112], ["Si", 0.5, 0.1667, 0.1112], ["Si", 0.6667, 0.5, 0.1112], ["Si", 0.8333, 0.8333, 0.1112], ["Si", 0.6667, 1.0, 0.1112], ["Si", 0.8333, 0.3333, 0.1112], ["Si", 0.0, 0.6667, 0.1112], ["Si", 0.0, 0.1667, 0.1112], ["C", 0.1667, 0.6667, 0.1251], ["C", 0.3333, 0.0, 0.1251], ["C", 0.1667, 0.1667, 0.1251], ["C", 0.3333, 0.5, 0.1251], ["C", 0.5, 0.8333, 0.1251], ["C", 0.5, 0.3333, 0.1251], ["C", 0.6667, 0.6667, 0.1251], ["C", 0.8333, 0.0, 0.1251], ["C", 0.6667, 0.1667, 0.1251], ["C", 0.8333, 0.5, 0.1251], ["C", 0.0, 0.8333, 0.1251], ["C", 0.0, 0.3333, 0.1251], ["Si", 0.1667, 0.6667, 0.1668], ["Si", 0.3333, 0.0, 0.1668], ["Si", 0.1667, 0.1667, 0.1668], ["Si", 0.3333, 0.5, 0.1668], ["Si", 0.5, 0.8333, 0.1668], ["Si", 0.5, 0.3333, 0.1668], ["Si", 0.6667, 0.6667, 0.1668], ["Si", 0.8333, 0.0, 0.1668], ["Si", 0.6667, 0.1667, 0.1668], ["Si", 0.8333, 0.5, 0.1668], ["Si", 0.0, 0.8333, 0.1668], ["Si", 0.0, 0.3333, 0.1668], ["C", 1.0, 0.5, 0.1805], ["C", 0.1667, 0.8333, 0.1805], ["C", 0.0, 0.0, 0.1805], ["C", 0.1667, 0.3333, 0.1805], ["C", 0.3333, 0.6667, 0.1805], ["C", 0.3333, 0.1667, 0.1805], ["C", 0.5, 0.5, 0.1805], ["C", 0.6667, 0.8333, 0.1805], ["C", 0.5, 1.0, 0.1805], ["C", 0.6667, 0.3333, 0.1805], ["C", 0.8333, 0.6667, 0.1805], ["C", 0.8333, 0.1667, 0.1805], ["Si", 1.0, 0.5, 0.2223], ["Si", 0.1667, 0.8333, 0.2223], ["Si", 0.0, 0.0, 0.2223], ["Si", 0.1667, 0.3333, 0.2223], ["Si", 0.3333, 0.6667, 0.2223], ["Si", 0.3333, 0.1667, 0.2223], ["Si", 0.5, 0.5, 0.2223], ["Si", 0.6667, 0.8333, 0.2223], ["Si", 0.5, 1.0, 0.2223], ["Si", 0.6667, 0.3333, 0.2223], ["Si", 0.8333, 0.6667, 0.2223], ["Si", 0.8333, 0.1667, 0.2223], ["C", 0.1667, 0.6667, 0.2363], ["C", 0.3333, 0.0, 0.2363], ["C", 0.1667, 0.1667, 0.2363], ["C", 0.3333, 0.5, 0.2363], ["C", 0.5, 0.8333, 0.2363], ["C", 0.5, 0.3333, 0.2363], ["C", 0.6667, 0.6667, 0.2363], ["C", 0.8333, 0.0, 0.2363], ["C", 0.6667, 0.1667, 0.2363], ["C", 0.8333, 0.5, 0.2363], ["C", 0.0, 0.8333, 0.2363], ["C", 0.0, 0.3333, 0.2363], ["H", 0.1667, 0.6667, 0.2599], ["H", 0.3333, 0.0, 0.2599], ["H", 0.1667, 0.1667, 0.2599], ["H", 0.3333, 0.5, 0.2599], ["H", 0.5, 0.8333, 0.2599], ["H", 0.5, 0.3333, 0.2599], ["H", 0.6667, 0.6667, 0.2599], ["H", 0.8333, 0.0, 0.2599], ["H", 0.6667, 0.1667, 0.2599], ["H", 0.8333, 0.5, 0.2599], ["H", 0.0, 0.8333, 0.2599], ["H", 0.0, 0.3333, 0.2599], ["O", 0.7549, 0.0424, 0.7364], ["O", 0.6544, 0.325, 0.6424], ["O", 0.0606, 0.7259, 0.8321], ["Si", 0.657, 0.324, 0.6783], ["Ge", 0.5899, 0.5287, 0.8361], ["Si", 0.3572, 0.3353, 0.9487], ["N", 0.1724, 0.5329, 0.8165], ["N", 0.7867, 0.7615, 0.7576], ["Si", 0.9992, 0.3655, 0.8217], ["O", 0.9897, 0.4987, 0.6394], ["N", 0.5342, 0.8303, 0.9059], ["O", 0.993, 0.1052, 0.8842], ["Ge", 0.1246, 0.662, 0.797], ["Ge", 0.1629, 0.9216, 0.8218], ["N", 0.5244, 0.589, 0.8033], ["N", 0.356, 0.6792, 0.9611], ["O", 0.5487, 0.7838, 0.7383], ["Si", 0.8542, 0.1835, 0.7681], ["O", 0.3939, 0.3281, 0.9137], ["N", 0.327, 0.1718, 0.962], ["O", 0.7845, 0.0476, 0.7932], ["O", 0.3591, 0.5407, 0.9123], ["O", 0.7739, 0.8277, 0.6966], ["N", 0.6714, 0.8317, 0.9634], ["Ge", 0.6241, 0.5826, 0.7662], ["O", 0.0925, 0.684, 0.685], ["O", 0.9805, 0.8517, 0.8646], ["Ge", 0.9333, 0.59, 0.6641], ["Ge", 0.6223, 0.115, 0.7279], ["Ge", 0.2753, 0.0212, 0.7252], ["O", 0.0612, 0.4105, 0.6882], ["O", 0.9812, 0.9767, 0.6411], ["O", 0.327, 0.2081, 0.7306], ["Si", 0.8209, 0.8307, 0.9511], ["N", 0.2121, 0.3673, 0.9582], ["O", 0.963, 0.4732, 0.9658], ["Ge", 0.331, 0.4564, 0.6561], ["Si", 0.3223, 0.0005, 0.6537], ["Ge", 0.985, 0.9492, 0.8961], ["N", 0.4817, 0.5119, 0.7372], ["O", 0.6784, 0.3275, 0.965], ["O", 0.8521, 0.6659, 0.6423], ["Si", 0.9797, 0.4626, 0.8995], ["Si", 0.2651, 0.0249, 0.939], ["Ge", 0.1684, 0.7312, 0.9058], ["N", 0.0902, 0.907, 0.7325], ["N", 0.042, 0.9536, 0.7984], ["N", 0.7636, 0.2614, 0.7486], ["O", 0.715, 0.0945, 0.8799], ["O", 0.2715, 0.2631, 0.7997], ["N", 0.9731, 0.628, 0.773], ["O", 0.6699, 0.4494, 0.7736], ["O", 0.8313, 0.833, 0.9155], ["Si", 0.4188, 0.3609, 0.7142], ["Si", 0.2552, 0.5311, 0.9395], ["O", 0.6271, 0.8879, 0.8428], ["O", 0.513, 0.923, 0.7921], ["Si", 0.0718, 0.2501, 0.865], ["N", 0.2903, 0.0829, 0.8441], ["N", 0.0341, 0.2267, 0.8281], ["O", 0.6855, 0.8607, 0.6428], ["O", 0.3283, 0.1448, 0.6395], ["Si", 0.6469, 0.9946, 0.8151], ["Si", 0.9312, 0.6808, 0.8584], ["N", 0.162, 0.313, 0.6409], ["Ge", 0.828, 0.432, 0.7701], ["Si", 0.5771, 0.9266, 0.8762], ["Si", 0.4079, 0.9775, 0.7791], ["Ge", 0.192, 0.5952, 0.6798], ["O", 0.6543, 0.1432, 0.8265], ["O", 0.5214, 0.5386, 0.87], ["O", 0.4357, 0.9393, 0.8633], ["O", 0.3128, 0.6403, 0.7093], ["O", 0.9657, 0.9751, 0.9645], ["Si", 0.3828, 0.4385, 0.8906], ["Si", 0.8215, 0.3297, 0.952], ["O", 0.1958, 0.8801, 0.961], ["O", 0.3149, 0.0056, 0.6882], ["O", 0.7767, 0.6021, 0.8408], ["O", 0.5402, 0.3544, 0.6942], ["O", 0.6361, 0.1708, 0.6908], ["Ge", 0.7353, 0.8644, 0.7324], ["N", 0.434, 0.0066, 0.7416], ["N", 0.2435, 0.8545, 0.7933], ["O", 0.4935, 0.49, 0.6403], ["O", 0.0129, 0.1864, 0.7647], ["O", 0.5109, 0.9829, 0.9635], ["O", 0.8327, 0.3485, 0.9169], ["O", 0.4231, 0.1291, 0.7912], ["O", 0.8306, 0.1899, 0.9642], ["Ge", 0.9856, 0.8182, 0.7635], ["O", 0.4957, 0.4725, 0.9648], ["O", 0.4652, 0.996, 0.6412], ["N", 0.9748, 0.611, 0.8868], ["O", 0.8099, 0.463, 0.6884], ["O", 0.8295, 0.6913, 0.9644], ["Ge", 0.8401, 0.9444, 0.6661], ["O", 0.5868, 0.2442, 0.8726], ["Si", 0.7127, 0.2153, 0.8588], ["Ge", 0.006, 0.2637, 0.6642], ["Ge", 0.0727, 0.1396, 0.7971], ["O", 0.3879, 0.0556, 0.9137], ["O", 0.8511, 0.1898, 0.6403], ["Ge", 0.5223, 0.8377, 0.9438], ["O", 0.5213, 0.3477, 0.8277], ["O", 0.9312, 0.1079, 0.6862], ["O", 0.1836, 0.8567, 0.6391], ["O", 0.3202, 0.3965, 0.6921], ["O", 0.2468, 0.3414, 0.869], ["O", 0.3085, 0.5921, 0.7649], ["N", 0.1295, 0.5521, 0.9204], ["Ge", 0.3326, 0.5361, 0.7995], ["Ge", 0.4137, 0.083, 0.8753], ["N", 0.3106, 0.6187, 0.6478], ["Si", 0.3792, 0.2111, 0.8155], ["Si", 0.4083, 0.6262, 0.7347], ["N", 0.8905, 0.3531, 0.8512], ["N", 0.0036, 0.3643, 0.8727], ["O", 0.1369, 0.0065, 0.917], ["N", 0.9114, 0.345, 0.7904]]}, "definitions": "The barrier for holes is the channel's valence edge less the insulator's, and that for electrons is the insulator's conduction edge less the channel's. By our own rule, the glass's valence edge passes over one filled level for every 20 anions, which in oxides usually puts it 0.2 to 0.7 eV under the highest, and with nitrogen can put it further. Its conduction edge passes over up to as many empty levels that are spread over fewer than ten atoms.", "run_times": ["r²SCAN and HSE06 on the channel's crystal (8 atoms): 8 s on 16 vCPUs (Intel Xeon).", "melt, quench and vibrations of the glass with PET-MAD, 6 runs (115 atoms): 1,892 to 2,692 s each on 4 vCPUs (AMD EPYC).", "r²SCAN relaxation of the glass in the DFT code, 4 runs (115 atoms): 152 to 1,312 s each on 16 vCPUs (AMD EPYC, Intel Xeon).", "levels of the glass in the DFT code, once with HSE06 and twice with dielectric-dependent PBE0, 4 runs (115 atoms): 278 to 734 s each on 16 vCPUs (AMD EPYC, Intel Xeon).", "r²SCAN relaxation of the glass in the DFT code, with no result, 2 runs: 545 to 793 s each on 16 vCPUs (AMD EPYC, Intel Xeon).", "melt and quench of the insulator on the channel with PET-MAD, 10 runs (288 atoms): 739 to 2,581 s each on 16 vCPUs (AMD EPYC, Intel Xeon).", "r²SCAN relaxation of the stack in the DFT code, 10 runs (384 atoms): 263 to 826 s each on 16 vCPUs (AMD EPYC, Intel Xeon)."]}